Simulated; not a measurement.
{"formula": "Zn3P2", "space_group": "P4_2/nmc", "property": "the band gap in LAK, TASK, mTASK or HLE17, semilocal stand-ins for a hybrid", "method": {"name": "a meta-GGA made for gaps, starting from the crystal as relaxed in r²SCAN", "program": "VASP 6.6.1", "settings": {"functional": "mTASK"}, "run_in": "mTASK", "in_general": "Each meta-GGA is self-consistent on the ground state's structure and magnetic order, without spin–orbit coupling. Against measured gaps, our mean signed errors for s–p semiconductors and for insulators over 4.5 eV were: TASK +0.1 and −0.5 eV, mTASK +0.4 and +0.5, LAK −0.2 and −2.4, HLE17 −0.3 and −1.7, and r²SCAN −0.6 and −2.5. All were low for oxides with empty d shells, and TASK averaged −0.7 in oxides and fluorides. VASP gives the levels, and our own scripts find the band edges. Any check in GPAW calls Libxc through a wrapper of our own for LAK and HLE17, and makes some of its PAW files afresh."}, "structure": {"origin_choice": 2, "cell": {"a": 8.03, "c": 11.336}, "sites": [["Zn", "8g", 0.25, 0.0335, 0.1354], ["Zn", "8g", 0.25, 0.5029, 0.3972], ["Zn", "8g", 0.25, 0.5336, 0.8568], ["P", "4c", 0.75, 0.25, 0.0029], ["P", "4d", 0.25, 0.25, 0.4957], ["P", "8f", 0.0038, 0.9962, 0.25]], "relaxed_in": "r²SCAN", "starting_structure": "a measured one from the Crystallography Open Database"}, "values": {"band_gap_in_mTASK_in_eV": 1.04, "excess_of_the_least_direct_gap_over_the_band_gap_in_mTASK_in_eV": 0}, "notes_on_the_results": {"notes": ["Band gap in mTASK, by VASP, on the structure that r²SCAN gave: 1.04 eV, direct, at Γ.", "Band gap in r²SCAN itself, by our DFT code in the ground state: 0.68 eV, direct, at Γ."]}, "run_times": {"this_calculation": ["VASP, mTASK ground state and band-edge search (40 atoms, 36 k-points): 54 min on 16 vCPUs (AMD EPYC)."]}}